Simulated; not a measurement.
{"formula": "Hf3O3N2", "space_group": "Cm", "property": "doping limits", "method": {"name": "r²SCAN supercells of the charged native defects, at one k-point, relaxed in VASP, given their energies by single points in our DFT code, corrected for their size, and set against HSE06's band edges", "program": "VASP 6.6.1 for the supercells' structures, with our DFT code for their energies, our DFT code for the band edges and the permittivity, and pydefect 0.10.1 for the correction", "known_error": "Where two crystals' limits differed by 0.75 eV or more, the one with the lower value had reached the higher measured carrier density in 26 of 26 p-type pairs, mostly against three oxides, and 36 of 47 n-type ones, and in wide gaps the limits can be too hopeful by 0.7 eV or more. Those tests had VASP's energies for the supercells, and not our DFT code's. The cells weren't relaxed again in our DFT code, which would usually change the energies only slightly."}, "notes": ["A limit is the Fermi level at which the first of these native defects costs nothing, and says nothing of whether a dopant dissolves or is shallow.", "The remaining notes are on the crystal's structure and ground state.", "The gap in r²SCAN is typically 20 to 30% too narrow, by our tests."], "caution": "The crystal's structure or ground state is in some doubt; see the notes after the results.", "values": {"host_band_gap_eV": 4.43, "p_type_limit_above_valence_band_eV": 2.31, "n_type_limit_below_conduction_band_eV": 1.84, "growth_for_these_limits": "the best for each doping"}, "structure": {"cell": {"a": 10.465, "b": 4.037, "c": 10.541, "beta": 90.37}, "sites": [["Hf", "2a", 0, 0, 0], ["Hf", "2a", 0.0023, 0, 0.378], ["Hf", "2a", 0.0527, 0, 0.6809], ["Hf", "2a", 0.6686, 0, 0.1891], ["Hf", "2a", 0.7135, 0, 0.5004], ["Hf", "2a", 0.7164, 0, 0.8716], ["O", "2a", 0.1076, 0, 0.1846], ["O", "2a", 0.1689, 0, 0.866], ["O", "2a", 0.8147, 0, 0.3211], ["O", "2a", 0.8191, 0, 0.0563], ["O", "2a", 0.9043, 0, 0.5531], ["O", "2a", 0.9083, 0, 0.8248], ["N", "2a", 0.1591, 0, 0.5114], ["N", "2a", 0.5565, 0, 0.3553], ["N", "2a", 0.5621, 0, 0.0102], ["N", "2a", 0.6225, 0, 0.6931]], "relaxed_in": "r²SCAN", "starting_structure": "a calculated one from the Alexandria database"}, "ground_state": {"method": "r²SCAN", "program": "our DFT code", "energy_above_hull_meV_per_atom": 20, "magnetic_order": "none"}, "notes_on_the_results": {"notes": ["The limits are from vacancies of Hf, O and N; interstitial Hf, O and N; the antisites O on N, O on Hf, N on Hf, Hf on O, Hf on N and N on O. Of the sites of Hf, O and N, only three each were calculated. Net charges are in brackets, with any spin. With its electrons paired, each is taken at its usual charges, or, if it has none, at growing charges of both signs, up to one that is too great for it, and beyond 4 only as far as its ions' full charges lead. Unpaired electrons are tried where one of those states has a level for them. A listed state needn't be the defect's stable one anywhere in the gap, and at a high charge may include carriers that the host traps beside it. The supercell has 80 atoms, and its images lie 10.5 Å apart. There, at one mean-value k-point, away from Γ, VASP relaxed 218 defect structures with PBEsol, and then, with r²SCAN, each defect's best at each charge that it held. A relaxation stops, often at its first step in the second functional, once it is predicted to gain under 4 meV more in the first or 8 meV in the second, and that gain is counted. One that runs out of steps may have up to 50 meV left. The size correction (after Kumagai and Oba) uses a static permittivity of 12 to 22 by axis.", "Aligned by the mean electrostatic potential, HSE06's valence-band top lies 0.47 eV below r²SCAN's, and its conduction-band bottom 0.34 eV above r²SCAN's, whose gap is 3.62 eV with the supercell's settings. These values leave out spin–orbit coupling, which narrows the ground state's gap by 0.03 eV. HSE06 can make a gap this wide too narrow, and both limits too hopeful. In our tests the limits were up to 0.7 eV too hopeful in main-group oxides and nitrides, and the gaps fell shortest in salts, while those of titanates and a tantalate were about right. The chemical potentials are bounded by the crystal's competing phases, calculated in our DFT code with r²SCAN at 0 K, and by N₂ and O₂ at 1000 K and 1 bar, with free energies from CODATA and the NIST-JANAF tables. Any lower form of its own formula is ignored. These energies put the crystal 1 meV per atom above its competing phases of other formulas, which is within the functional's error, so it is taken as level with them, which narrows the chemical potentials' range or fixes them.", "The formation energies and limits are from single points in our DFT code with r²SCAN, at the same k-point, on the structures that VASP relaxed in that functional. The elements' energies are our DFT code's too, as the chemical potentials are. The structures, the spins and the orbitals that decide which states count are VASP's. So are r²SCAN's own gap and band edges above.", "p-type limit: 2.31 eV, counted from the valence-band top into the gap. With the Fermi level there, O on N (+) costs nothing. This is with chemical potentials, counted from the elements at 0 K, of −3.06 eV for Hf, −4.17 eV for O and −1.03 eV for N, in equilibrium with N₂ gas at 1000 K and 1 bar, solid HfO₂ from the Materials Project and solid Hf₂ON₂ from the Materials Project.", "In that growth, with the Fermi level at the valence-band top, the formation energies, in the order in which the donors would pin it, are −2.31 eV for O on N (+), −3.75 eV for the N vacancy (3+), −2.30 eV for the O vacancy (2+), −6.62 eV for Hf on N (6+, spin 1/2), −2.17 eV for the N vacancy (2+, spin 1/2), −7.49 eV for Hf on N (7+), −5.28 eV for Hf on N (5+), −4.76 eV for Hf on O (5+, spin 1/2), −5.51 eV for Hf on O (6+), −2.58 eV for interstitial Hf (3+, spin 1/2), −3.41 eV for Hf on O (4+), −2.75 eV for Hf on N (4+, spin 1/2), −1.04 eV for Hf on O (3+, spin 1/2), −0.21 eV for the O vacancy (+, spin 1/2), −0.07 eV for the N vacancy (+), −0.07 eV for Hf on N (3+), 1.29 eV for interstitial N (2+, spin 1/2), 1.70 eV for Hf on O (2+), 2.39 eV for Hf on N (2+, spin 1/2), 6.12 eV for N on Hf (4+, spin 1/2), 7.22 eV for N on Hf (3+), 9.77 eV for O on Hf (4+), 10.04 eV for O on Hf (3+, spin 1/2), 8.83 eV for N on Hf (2+, spin 1/2), 5.04 eV for Hf on O (+, spin 1/2), 10.71 eV for O on Hf (2+, spin 1), 6.32 eV for Hf on N (+), 7.05 eV for N on Hf (+) and 12.14 eV for O on Hf (+, spin 1/2). The energy of interstitial N (+) isn't given, since its structure may not be the lowest. The energy of interstitial N (3+) isn't given, since its structure may not be the lowest. The energy of interstitial Hf (4+) isn't given, since its structure may not be the lowest. Where a defect costs more at a greater charge, by these energies it never takes that charge with the Fermi level in the gap. For a lower form of O on Hf (2+, spin 1) there is only a rough estimate from PBEsol, by which it would pin the Fermi level later. O on N (+) has 4 Hf at 2.15 to 2.21 Å, where N had 4 Hf at 2.10 to 2.15 Å.", "n-type limit: 1.84 eV, counted from the conduction-band bottom into the gap. With the Fermi level there, N on O (−) costs nothing. This is with chemical potentials, counted from the elements at 0 K, of −2.05 eV for Hf, −4.68 eV for O and −1.79 eV for N, in equilibrium with solid HfO₂ from the Materials Project, solid Hf₂ON₂ from the Materials Project and solid HfN from OQMD. The limit depends on how stable solid HfN really is, for which only a predicted structure was used.", "In that growth, with the Fermi level at the conduction-band bottom, the formation energies, in the order in which the acceptors would pin it, are −1.84 eV for N on O (−), −2.26 eV for the Hf vacancy (4−), −2.23 eV for O on Hf (6−), −1.03 eV for N on Hf (7−), 0.42 eV for N on Hf (5−), 0.65 eV for N on Hf (6−, spin 1/2), 0.70 eV for the Hf vacancy (3−, spin 1/2), 1.51 eV for N on Hf (4−, spin 1/2), 0.81 eV for interstitial N (2−, spin 1/2), 1.81 eV for O on Hf (4−), 2.20 eV for the N vacancy (3−), 3.10 eV for N on Hf (3−), 5.21 eV for Hf on O (5−, spin 1/2), 2.13 eV for the N vacancy (2−, spin 1/2), 5.01 eV for Hf on O (4−, spin 1), 4.21 eV for O on Hf (3−, spin 1/2), 5.10 eV for Hf on O (3−, spin 1/2), 6.91 eV for Hf on N (4−, spin 1/2), 6.86 eV for Hf on N (3−, spin 1), 2.40 eV for the N vacancy (−, spin 1), 5.25 eV for N on Hf (2−, spin 1/2), 6.01 eV for Hf on O (2−), 6.87 eV for O on Hf (2−, spin 1), 7.18 eV for Hf on N (2−, spin 1/2), 6.66 eV for Hf on O (−, spin 1/2), 7.45 eV for N on Hf (−), 7.65 eV for Hf on N (−) and 10.32 eV for O on Hf (−, spin 1/2). The energy of interstitial N (−) isn't given, since its structure may not be the lowest. The energy of interstitial O (2−) isn't given, since its structure may not be the lowest. The energy of interstitial N (3−) isn't given, since its structure may not be the lowest. Where a defect costs more at a greater charge, by these energies it never takes that charge with the Fermi level in the gap. N on O (−) has 4 Hf at 2.04 to 2.21 Å, where O had 4 Hf at 2.08 to 2.29 Å.", "One of the runs for each of Hf on N (5+) and Hf on N (7+) gave no usable energy, so a cheaper form may have been missed.", "The remaining notes are on the crystal's structure and ground state.", "The crystal lies 20 meV per atom above another structure of this formula, one from our own calculations in space group Cmc2_1."]}, "run_times": {"this_property": ["Our DFT code, r²SCAN single point, 65 runs: from 20 s (16 atoms, 48 k-points) to 5.0 min (80 atoms, 1 k-point, spin-polarised, charged cell) on 4 vCPUs, summing to 1.9 h.", "Our DFT code, HSE06 single point with band energies (16 atoms, 24 k-points, bands at 3 k-points): 87 s on 16 vCPUs (AMD EPYC).", "Our DFT code, r²SCAN single point with band energies (16 atoms, 98 k-points, bands at 4 k-points): 25 s on 4 vCPUs (AMD EPYC).", "Our DFT code, r²SCAN DFPT Γ-point phonons, permittivity and Born charges with their ground state (16 atoms, 48 k-points, further k-points of its own for the field's response): 89 s on 16 vCPUs (AMD EPYC).", "pydefect, finite-size charge corrections, 283 runs: 1 to 3 s each on 4 vCPUs, summing to 10 min.", "Its runs, timed or not, include those on the perfect crystal, and any on an element, but not those behind its hull of competing phases."]}}